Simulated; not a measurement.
{"series": "the core lines of HfO₂/SiO₂ on Si(001) and of stacks of the same bonding, by the high-κ layer's share of Zr", "what_changes": "the high-κ layer's share of Zr", "about": "These values are gathered from the members' own records, and the series may have further members that aren't given here. A pair of members is compared in the methods that have both. The methods disagree on it if two put it in opposite orders, each by more than any stated margin, and it's otherwise too close to tell if one is within that margin. Signs are counted likewise. A percentage is null where the mean size is within the margin. Agreement between methods doesn't show that they're right.", "quantities": [{"quantity": "the mean Si 2p binding energy from the valence edge of the first layer, in eV, in layer 1", "methods_and_checks": ["XPS binding energies by ΔSCF in VASP 6.6.1, with plane waves to 420 eV and PAW potentials, in the screened hybrid HSE06, the meta-GGA r²SCAN and the GGA PBEsol, each self-consistent. A binding energy is the total energy with one core electron taken from one atom, less the ground state's, with the atoms held. The valence electrons relax about the hole. The hole is spherical and has no spin, and the other core electrons are frozen, so there are no multiplets, spin–orbit splittings, satellites or widths. The structures were relaxed beforehand in our DFT code's HSE06. The runs have the one k-point (¼, ¼, ¼). The electron leaves the cell, and the hole's periodic images are removed by this study's own solution of Komsa and Pasquarello's model, with the layers' calculated optical permittivities. That leaves a lone hole at its nearest interface, with the thick layer on each side going on for ever, and with any layer of under 8.5 Å between them as it is. No layer has free carriers. Each binding energy is calculated as a difference from the same line in a gas, and put on an absolute scale by the measured Si 2p at 107.3 eV in SiH₄ (as given in Ozaki, arXiv:1607.05544, 2016). A shift uses no measured value. The valence edge of Si is its bulk's, at the layer's middle in the clean stack, in each functional's own bands, and a crystal's includes spin–orbit coupling. Its distance from this cell's last filled level is our DFT code's, with r²SCAN's for PBEsol. A measurement from the Fermi level is higher by that level's height over the edge. Against measurements, this study's HSE06 values (r²SCAN's at metals) were off on average by 0.32 eV (28.4%) in 55 shifts of atoms at interfaces or defects (with the right sign in 50 of the 51 of 0.3 eV or more), 0.33 eV (12.1%) in 16 shifts between layers (with the right sign in 16 of the 16 of 0.3 eV or more) and 0.42 eV (42% of a typical shift of 1 eV) in 38 lines counted from another element's or from a metal's Fermi level. Our marks are 25% with nine right signs in ten for each of the first two groups, and 0.5 eV for the third. By those, the first misses. Without GeO₂'s values, whose miss led us to change Ge's PAW file, the first group was 0.29 eV (26.6%) off, and the first misses. 49 more measured values have no calculated one. A measured peak's assignment to a bonding is itself often inferred, and some were measured on another shell, as Ga's and Ge's 3d. Of the shifts in the first two groups, Si's 36 were 0.20 eV (10.8%) off. As a test of the frozen core, HSE06's shifts between gas molecules were set against all-electron ΔSCF in PySCF: Si 2p was, on average over 5 shifts, 0.26 eV (12%) too large. Each value is a layer's mean, in one small model, and atoms of one bonding differ by a few tenths of an eV in a glass. The core is frozen but for the hole."], "members": [{"member": "0% (Si, in a stack of HfO₂/SiO₂ on Si(001))", "note": "In our DFT code's HSE06 its barrier for holes from Si into amorphous SiO₂, as a mean over its interfaces, is 0.61 eV (14%) under the median of 4 laboratories' measurements. In our DFT code's HSE06 its barrier for holes from amorphous HfO₂ into amorphous SiO₂, as a mean over its interfaces, is 0.54 eV (53%) under the median of 2 laboratories' measurements.", "HSE06": 99.13, "r²SCAN": 99.28, "PBEsol": 99.59}, {"member": "48% (Si, in a stack of Hf₀.₅Zr₀.₅O₂/SiO₂ on Si(001))", "note": "In our DFT code's HSE06 its barrier for holes from Si into amorphous SiO₂, as a mean over its interfaces, is 0.60 eV (13%) under the median of 4 laboratories' measurements.", "HSE06": 99.13, "r²SCAN": 99.28, "PBEsol": 99.59}, {"member": "100% (Si, in a stack of ZrO₂/SiO₂ on Si(001))", "note": "In our DFT code's HSE06 its barrier for holes from Si into amorphous SiO₂, as a mean over its interfaces, is 0.61 eV (14%) under the median of 4 laboratories' measurements.", "HSE06": 99.13, "r²SCAN": 99.28, "PBEsol": 99.59}], "agreement": {"margin": 0.1, "all methods": {"on_each_member's_sign": {"agree": 3, "disagree": 0}, "on_each_pair's_order": {"agree": 0, "disagree": 0, "too_close_to_tell": 3}}, "r²SCAN against HSE06": {"on_each_member's_sign": {"agree": 3, "disagree": 0}, "on_each_pair's_order": {"agree": 0, "disagree": 0, "too_close_to_tell": 3}, "mean_difference": 0.15, "mean_absolute_difference_as_percent_of_the_mean_size": 0.2, "mean_absolute_difference_in_changes_between_members_as_percent_of_their_mean_size": null}, "PBEsol against HSE06": {"on_each_member's_sign": {"agree": 3, "disagree": 0}, "on_each_pair's_order": {"agree": 0, "disagree": 0, "too_close_to_tell": 3}, "mean_difference": 0.46, "mean_absolute_difference_as_percent_of_the_mean_size": 0.5, "mean_absolute_difference_in_changes_between_members_as_percent_of_their_mean_size": null}}}, {"quantity": "the mean Hf 4f binding energy from the valence edge of the first layer, less that of gaseous HfF₄ from the vacuum, in eV, in layer 3", "methods_and_checks": ["XPS binding energies by ΔSCF in VASP 6.6.1, with plane waves to 420 eV and PAW potentials, in the screened hybrid HSE06, the meta-GGA r²SCAN and the GGA PBEsol, each self-consistent. A binding energy is the total energy with one core electron taken from one atom, less the ground state's, with the atoms held. The valence electrons relax about the hole. The hole is spherical and has no spin, and the other core electrons are frozen, so there are no multiplets, spin–orbit splittings, satellites or widths. The structures were relaxed beforehand in our DFT code's HSE06. The runs have the one k-point (¼, ¼, ¼). The electron leaves the cell, and the hole's periodic images are removed by this study's own solution of Komsa and Pasquarello's model, with the layers' calculated optical permittivities. That leaves a lone hole at its nearest interface, with the thick layer on each side going on for ever, and with any layer of under 8.5 Å between them as it is. No layer has free carriers. Each binding energy is calculated as a difference from the same line in a gas. A shift uses no measured value. The valence edge of Si is its bulk's, at the layer's middle in the clean stack, in each functional's own bands, and a crystal's includes spin–orbit coupling. Its distance from this cell's last filled level is our DFT code's, with r²SCAN's for PBEsol. A measurement from the Fermi level is higher by that level's height over the edge. Against measurements, this study's HSE06 values (r²SCAN's at metals) were off on average by 0.32 eV (28.4%) in 55 shifts of atoms at interfaces or defects (with the right sign in 50 of the 51 of 0.3 eV or more), 0.33 eV (12.1%) in 16 shifts between layers (with the right sign in 16 of the 16 of 0.3 eV or more) and 0.42 eV (42% of a typical shift of 1 eV) in 38 lines counted from another element's or from a metal's Fermi level. Our marks are 25% with nine right signs in ten for each of the first two groups, and 0.5 eV for the third. By those, the first misses. Without GeO₂'s values, whose miss led us to change Ge's PAW file, the first group was 0.29 eV (26.6%) off, and the first misses. 49 more measured values have no calculated one. A measured peak's assignment to a bonding is itself often inferred, and some were measured on another shell, as Ga's and Ge's 3d. As a test of the frozen core, HSE06's shifts between gas molecules were set against all-electron ΔSCF in PySCF: Hf 4f was, on average over 3 shifts, 0.29 eV (21%) too large. Each value is a layer's mean, in one small model, and atoms of one bonding differ by a few tenths of an eV in a glass. The core is frozen but for the hole."], "members": [{"member": "0% (amorphous HfO₂, in a stack of HfO₂/SiO₂ on Si(001))", "note": "In our DFT code's HSE06 its barrier for holes from Si into amorphous SiO₂, as a mean over its interfaces, is 0.61 eV (14%) under the median of 4 laboratories' measurements. In our DFT code's HSE06 its barrier for holes from amorphous HfO₂ into amorphous SiO₂, as a mean over its interfaces, is 0.54 eV (53%) under the median of 2 laboratories' measurements.", "HSE06": -8.32, "r²SCAN": -8.02, "PBEsol": -7.92}, {"member": "48% (amorphous Hf₀.₅Zr₀.₅O₂, in a stack of Hf₀.₅Zr₀.₅O₂/SiO₂ on Si(001))", "note": "In our DFT code's HSE06 its barrier for holes from Si into amorphous SiO₂, as a mean over its interfaces, is 0.60 eV (13%) under the median of 4 laboratories' measurements.", "HSE06": -8.46, "r²SCAN": -8.16, "PBEsol": -8.05}], "agreement": {"margin": 0.1, "all methods": {"on_each_member's_sign": {"agree": 2, "disagree": 0}, "on_each_pair's_order": {"agree": 1, "disagree": 0}}, "r²SCAN against HSE06": {"on_each_member's_sign": {"agree": 2, "disagree": 0}, "on_each_pair's_order": {"agree": 1, "disagree": 0}, "mean_difference": 0.3, "mean_absolute_difference_as_percent_of_the_mean_size": 3.6, "mean_absolute_difference_in_changes_between_members_as_percent_of_their_mean_size": 0.0}, "PBEsol against HSE06": {"on_each_member's_sign": {"agree": 2, "disagree": 0}, "on_each_pair's_order": {"agree": 1, "disagree": 0}, "mean_difference": 0.405, "mean_absolute_difference_as_percent_of_the_mean_size": 4.8, "mean_absolute_difference_in_changes_between_members_as_percent_of_their_mean_size": 7.1}}}, {"quantity": "the mean O 1s binding energy from the valence edge of the first layer, in eV, in layer 3", "methods_and_checks": ["XPS binding energies by ΔSCF in VASP 6.6.1, with plane waves to 420 eV and PAW potentials, in the screened hybrid HSE06, the meta-GGA r²SCAN and the GGA PBEsol, each self-consistent. A binding energy is the total energy with one core electron taken from one atom, less the ground state's, with the atoms held. The valence electrons relax about the hole. The hole is spherical and has no spin, and the other core electrons are frozen, so there are no multiplets, spin–orbit splittings, satellites or widths. The structures were relaxed beforehand in our DFT code's HSE06. The runs have the one k-point (¼, ¼, ¼). The electron leaves the cell, and the hole's periodic images are removed by this study's own solution of Komsa and Pasquarello's model, with the layers' calculated optical permittivities. That leaves a lone hole at its nearest interface, with the thick layer on each side going on for ever, and with any layer of under 8.5 Å between them as it is. No layer has free carriers. Each binding energy is calculated as a difference from the same line in a gas, and put on an absolute scale by the measured O 1s at 539.9 eV in H₂O (as given in Huang, J. Chem. Theory Comput., 20, 7990, 2024). A shift uses no measured value. The valence edge of Si is its bulk's, at the layer's middle in the clean stack, in each functional's own bands, and a crystal's includes spin–orbit coupling. Its distance from this cell's last filled level is our DFT code's, with r²SCAN's for PBEsol. A measurement from the Fermi level is higher by that level's height over the edge. Against measurements, this study's HSE06 values (r²SCAN's at metals) were off on average by 0.32 eV (28.4%) in 55 shifts of atoms at interfaces or defects (with the right sign in 50 of the 51 of 0.3 eV or more), 0.33 eV (12.1%) in 16 shifts between layers (with the right sign in 16 of the 16 of 0.3 eV or more) and 0.42 eV (42% of a typical shift of 1 eV) in 38 lines counted from another element's or from a metal's Fermi level. Our marks are 25% with nine right signs in ten for each of the first two groups, and 0.5 eV for the third. By those, the first misses. Without GeO₂'s values, whose miss led us to change Ge's PAW file, the first group was 0.29 eV (26.6%) off, and the first misses. 49 more measured values have no calculated one. A measured peak's assignment to a bonding is itself often inferred, and some were measured on another shell, as Ga's and Ge's 3d. Of the shifts in the first two groups, O's 12 were 0.50 eV (32.1%) off. As a test of the frozen core, HSE06's shifts between gas molecules were set against all-electron ΔSCF in PySCF: O 1s was, on average over 15 shifts, 0.02 eV (1%) off. Each value is a layer's mean, in one small model, and atoms of one bonding differ by a few tenths of an eV in a glass. The core is frozen but for the hole."], "members": [{"member": "0% (amorphous HfO₂, in a stack of HfO₂/SiO₂ on Si(001))", "note": "In our DFT code's HSE06 its barrier for holes from Si into amorphous SiO₂, as a mean over its interfaces, is 0.61 eV (14%) under the median of 4 laboratories' measurements. In our DFT code's HSE06 its barrier for holes from amorphous HfO₂ into amorphous SiO₂, as a mean over its interfaces, is 0.54 eV (53%) under the median of 2 laboratories' measurements.", "HSE06": 530.63, "r²SCAN": 530.88, "PBEsol": 531.12}, {"member": "48% (amorphous Hf₀.₅Zr₀.₅O₂, in a stack of Hf₀.₅Zr₀.₅O₂/SiO₂ on Si(001))", "note": "In our DFT code's HSE06 its barrier for holes from Si into amorphous SiO₂, as a mean over its interfaces, is 0.60 eV (13%) under the median of 4 laboratories' measurements.", "HSE06": 530.52, "r²SCAN": 530.77, "PBEsol": 531.01}, {"member": "100% (amorphous ZrO₂, in a stack of ZrO₂/SiO₂ on Si(001))", "note": "In our DFT code's HSE06 its barrier for holes from Si into amorphous SiO₂, as a mean over its interfaces, is 0.61 eV (14%) under the median of 4 laboratories' measurements.", "HSE06": 530.4, "r²SCAN": 530.66, "PBEsol": 530.91}], "agreement": {"margin": 0.1, "all methods": {"on_each_member's_sign": {"agree": 3, "disagree": 0}, "on_each_pair's_order": {"agree": 2, "disagree": 0, "too_close_to_tell": 1}}, "r²SCAN against HSE06": {"on_each_member's_sign": {"agree": 3, "disagree": 0}, "on_each_pair's_order": {"agree": 3, "disagree": 0}, "mean_difference": 0.253, "mean_absolute_difference_as_percent_of_the_mean_size": 0.0, "mean_absolute_difference_in_changes_between_members_as_percent_of_their_mean_size": 4.3}, "PBEsol against HSE06": {"on_each_member's_sign": {"agree": 3, "disagree": 0}, "on_each_pair's_order": {"agree": 2, "disagree": 0, "too_close_to_tell": 1}, "mean_difference": 0.497, "mean_absolute_difference_as_percent_of_the_mean_size": 0.1, "mean_absolute_difference_in_changes_between_members_as_percent_of_their_mean_size": 8.7}}}, {"quantity": "the mean O 1s binding energy from the valence edge of the first layer, in eV, in layer 2", "methods_and_checks": ["XPS binding energies by ΔSCF in VASP 6.6.1, with plane waves to 420 eV and PAW potentials, in the screened hybrid HSE06, the meta-GGA r²SCAN and the GGA PBEsol, each self-consistent. A binding energy is the total energy with one core electron taken from one atom, less the ground state's, with the atoms held. The valence electrons relax about the hole. The hole is spherical and has no spin, and the other core electrons are frozen, so there are no multiplets, spin–orbit splittings, satellites or widths. The structures were relaxed beforehand in our DFT code's HSE06. The runs have the one k-point (¼, ¼, ¼). The electron leaves the cell, and the hole's periodic images are removed by this study's own solution of Komsa and Pasquarello's model, with the layers' calculated optical permittivities. That leaves a lone hole at its nearest interface, with the thick layer on each side going on for ever, and with any layer of under 8.5 Å between them as it is. No layer has free carriers. Each binding energy is calculated as a difference from the same line in a gas, and put on an absolute scale by the measured O 1s at 539.9 eV in H₂O (as given in Huang, J. Chem. Theory Comput., 20, 7990, 2024). A shift uses no measured value. The valence edge of Si is its bulk's, at the layer's middle in the clean stack, in each functional's own bands, and a crystal's includes spin–orbit coupling. Its distance from this cell's last filled level is our DFT code's, with r²SCAN's for PBEsol. A measurement from the Fermi level is higher by that level's height over the edge. Against measurements, this study's HSE06 values (r²SCAN's at metals) were off on average by 0.32 eV (28.4%) in 55 shifts of atoms at interfaces or defects (with the right sign in 50 of the 51 of 0.3 eV or more), 0.33 eV (12.1%) in 16 shifts between layers (with the right sign in 16 of the 16 of 0.3 eV or more) and 0.42 eV (42% of a typical shift of 1 eV) in 38 lines counted from another element's or from a metal's Fermi level. Our marks are 25% with nine right signs in ten for each of the first two groups, and 0.5 eV for the third. By those, the first misses. Without GeO₂'s values, whose miss led us to change Ge's PAW file, the first group was 0.29 eV (26.6%) off, and the first misses. 49 more measured values have no calculated one. A measured peak's assignment to a bonding is itself often inferred, and some were measured on another shell, as Ga's and Ge's 3d. Of the shifts in the first two groups, O's 12 were 0.50 eV (32.1%) off. As a test of the frozen core, HSE06's shifts between gas molecules were set against all-electron ΔSCF in PySCF: O 1s was, on average over 15 shifts, 0.02 eV (1%) off. Each value is a layer's mean, in one small model, and atoms of one bonding differ by a few tenths of an eV in a glass. The core is frozen but for the hole."], "members": [{"member": "0% (amorphous SiO₂, in a stack of HfO₂/SiO₂ on Si(001))", "note": "In our DFT code's HSE06 its barrier for holes from Si into amorphous SiO₂, as a mean over its interfaces, is 0.61 eV (14%) under the median of 4 laboratories' measurements. In our DFT code's HSE06 its barrier for holes from amorphous HfO₂ into amorphous SiO₂, as a mean over its interfaces, is 0.54 eV (53%) under the median of 2 laboratories' measurements.", "HSE06": 531.96, "r²SCAN": 532.28, "PBEsol": 532.44}, {"member": "48% (amorphous SiO₂, in a stack of Hf₀.₅Zr₀.₅O₂/SiO₂ on Si(001))", "note": "In our DFT code's HSE06 its barrier for holes from Si into amorphous SiO₂, as a mean over its interfaces, is 0.60 eV (13%) under the median of 4 laboratories' measurements.", "HSE06": 531.98, "r²SCAN": 532.29, "PBEsol": 532.45}, {"member": "100% (amorphous SiO₂, in a stack of ZrO₂/SiO₂ on Si(001))", "note": "In our DFT code's HSE06 its barrier for holes from Si into amorphous SiO₂, as a mean over its interfaces, is 0.61 eV (14%) under the median of 4 laboratories' measurements.", "HSE06": 531.94, "r²SCAN": 532.26, "PBEsol": 532.42}], "agreement": {"margin": 0.1, "all methods": {"on_each_member's_sign": {"agree": 3, "disagree": 0}, "on_each_pair's_order": {"agree": 0, "disagree": 0, "too_close_to_tell": 3}}, "r²SCAN against HSE06": {"on_each_member's_sign": {"agree": 3, "disagree": 0}, "on_each_pair's_order": {"agree": 0, "disagree": 0, "too_close_to_tell": 3}, "mean_difference": 0.317, "mean_absolute_difference_as_percent_of_the_mean_size": 0.1, "mean_absolute_difference_in_changes_between_members_as_percent_of_their_mean_size": null}, "PBEsol against HSE06": {"on_each_member's_sign": {"agree": 3, "disagree": 0}, "on_each_pair's_order": {"agree": 0, "disagree": 0, "too_close_to_tell": 3}, "mean_difference": 0.477, "mean_absolute_difference_as_percent_of_the_mean_size": 0.1, "mean_absolute_difference_in_changes_between_members_as_percent_of_their_mean_size": null}}}, {"quantity": "the mean O 1s binding energy from the valence edge of the first layer, in eV, in layer 4", "methods_and_checks": ["XPS binding energies by ΔSCF in VASP 6.6.1, with plane waves to 420 eV and PAW potentials, in the screened hybrid HSE06, the meta-GGA r²SCAN and the GGA PBEsol, each self-consistent. A binding energy is the total energy with one core electron taken from one atom, less the ground state's, with the atoms held. The valence electrons relax about the hole. The hole is spherical and has no spin, and the other core electrons are frozen, so there are no multiplets, spin–orbit splittings, satellites or widths. The structures were relaxed beforehand in our DFT code's HSE06. The runs have the one k-point (¼, ¼, ¼). The electron leaves the cell, and the hole's periodic images are removed by this study's own solution of Komsa and Pasquarello's model, with the layers' calculated optical permittivities. That leaves a lone hole at its nearest interface, with the thick layer on each side going on for ever, and with any layer of under 8.5 Å between them as it is. No layer has free carriers. Each binding energy is calculated as a difference from the same line in a gas, and put on an absolute scale by the measured O 1s at 539.9 eV in H₂O (as given in Huang, J. Chem. Theory Comput., 20, 7990, 2024). A shift uses no measured value. The valence edge of Si is its bulk's, at the layer's middle in the clean stack, in each functional's own bands, and a crystal's includes spin–orbit coupling. Its distance from this cell's last filled level is our DFT code's, with r²SCAN's for PBEsol. A measurement from the Fermi level is higher by that level's height over the edge. Against measurements, this study's HSE06 values (r²SCAN's at metals) were off on average by 0.32 eV (28.4%) in 55 shifts of atoms at interfaces or defects (with the right sign in 50 of the 51 of 0.3 eV or more), 0.33 eV (12.1%) in 16 shifts between layers (with the right sign in 16 of the 16 of 0.3 eV or more) and 0.42 eV (42% of a typical shift of 1 eV) in 38 lines counted from another element's or from a metal's Fermi level. Our marks are 25% with nine right signs in ten for each of the first two groups, and 0.5 eV for the third. By those, the first misses. Without GeO₂'s values, whose miss led us to change Ge's PAW file, the first group was 0.29 eV (26.6%) off, and the first misses. 49 more measured values have no calculated one. A measured peak's assignment to a bonding is itself often inferred, and some were measured on another shell, as Ga's and Ge's 3d. Of the shifts in the first two groups, O's 12 were 0.50 eV (32.1%) off. As a test of the frozen core, HSE06's shifts between gas molecules were set against all-electron ΔSCF in PySCF: O 1s was, on average over 15 shifts, 0.02 eV (1%) off. Each value is a layer's mean, in one small model, and atoms of one bonding differ by a few tenths of an eV in a glass. The core is frozen but for the hole."], "members": [{"member": "0% (amorphous SiO₂, in a stack of HfO₂/SiO₂ on Si(001))", "note": "In our DFT code's HSE06 its barrier for holes from Si into amorphous SiO₂, as a mean over its interfaces, is 0.61 eV (14%) under the median of 4 laboratories' measurements. In our DFT code's HSE06 its barrier for holes from amorphous HfO₂ into amorphous SiO₂, as a mean over its interfaces, is 0.54 eV (53%) under the median of 2 laboratories' measurements.", "HSE06": 532.02, "r²SCAN": 532.33, "PBEsol": 532.47}, {"member": "48% (amorphous SiO₂, in a stack of Hf₀.₅Zr₀.₅O₂/SiO₂ on Si(001))", "note": "In our DFT code's HSE06 its barrier for holes from Si into amorphous SiO₂, as a mean over its interfaces, is 0.60 eV (13%) under the median of 4 laboratories' measurements.", "HSE06": 531.97, "r²SCAN": 532.28, "PBEsol": 532.43}, {"member": "100% (amorphous SiO₂, in a stack of ZrO₂/SiO₂ on Si(001))", "note": "In our DFT code's HSE06 its barrier for holes from Si into amorphous SiO₂, as a mean over its interfaces, is 0.61 eV (14%) under the median of 4 laboratories' measurements.", "HSE06": 531.98, "r²SCAN": 532.29, "PBEsol": 532.43}], "agreement": {"margin": 0.1, "all methods": {"on_each_member's_sign": {"agree": 3, "disagree": 0}, "on_each_pair's_order": {"agree": 0, "disagree": 0, "too_close_to_tell": 3}}, "r²SCAN against HSE06": {"on_each_member's_sign": {"agree": 3, "disagree": 0}, "on_each_pair's_order": {"agree": 0, "disagree": 0, "too_close_to_tell": 3}, "mean_difference": 0.31, "mean_absolute_difference_as_percent_of_the_mean_size": 0.1, "mean_absolute_difference_in_changes_between_members_as_percent_of_their_mean_size": null}, "PBEsol against HSE06": {"on_each_member's_sign": {"agree": 3, "disagree": 0}, "on_each_pair's_order": {"agree": 0, "disagree": 0, "too_close_to_tell": 3}, "mean_difference": 0.453, "mean_absolute_difference_as_percent_of_the_mean_size": 0.1, "mean_absolute_difference_in_changes_between_members_as_percent_of_their_mean_size": null}}}, {"quantity": "the mean Si 2p binding energy from the valence edge of the first layer, in eV, in layer 2", "methods_and_checks": ["XPS binding energies by ΔSCF in VASP 6.6.1, with plane waves to 420 eV and PAW potentials, in the screened hybrid HSE06, the meta-GGA r²SCAN and the GGA PBEsol, each self-consistent. A binding energy is the total energy with one core electron taken from one atom, less the ground state's, with the atoms held. The valence electrons relax about the hole. The hole is spherical and has no spin, and the other core electrons are frozen, so there are no multiplets, spin–orbit splittings, satellites or widths. The structures were relaxed beforehand in our DFT code's HSE06. The runs have the one k-point (¼, ¼, ¼). The electron leaves the cell, and the hole's periodic images are removed by this study's own solution of Komsa and Pasquarello's model, with the layers' calculated optical permittivities. That leaves a lone hole at its nearest interface, with the thick layer on each side going on for ever, and with any layer of under 8.5 Å between them as it is. No layer has free carriers. Each binding energy is calculated as a difference from the same line in a gas, and put on an absolute scale by the measured Si 2p at 107.3 eV in SiH₄ (as given in Ozaki, arXiv:1607.05544, 2016). A shift uses no measured value. The valence edge of Si is its bulk's, at the layer's middle in the clean stack, in each functional's own bands, and a crystal's includes spin–orbit coupling. Its distance from this cell's last filled level is our DFT code's, with r²SCAN's for PBEsol. A measurement from the Fermi level is higher by that level's height over the edge. Against measurements, this study's HSE06 values (r²SCAN's at metals) were off on average by 0.32 eV (28.4%) in 55 shifts of atoms at interfaces or defects (with the right sign in 50 of the 51 of 0.3 eV or more), 0.33 eV (12.1%) in 16 shifts between layers (with the right sign in 16 of the 16 of 0.3 eV or more) and 0.42 eV (42% of a typical shift of 1 eV) in 38 lines counted from another element's or from a metal's Fermi level. Our marks are 25% with nine right signs in ten for each of the first two groups, and 0.5 eV for the third. By those, the first misses. Without GeO₂'s values, whose miss led us to change Ge's PAW file, the first group was 0.29 eV (26.6%) off, and the first misses. 49 more measured values have no calculated one. A measured peak's assignment to a bonding is itself often inferred, and some were measured on another shell, as Ga's and Ge's 3d. Of the shifts in the first two groups, Si's 36 were 0.20 eV (10.8%) off. As a test of the frozen core, HSE06's shifts between gas molecules were set against all-electron ΔSCF in PySCF: Si 2p was, on average over 5 shifts, 0.26 eV (12%) too large. Each value is a layer's mean, in one small model, and atoms of one bonding differ by a few tenths of an eV in a glass. The core is frozen but for the hole."], "members": [{"member": "0% (amorphous SiO₂, in a stack of HfO₂/SiO₂ on Si(001))", "note": "In our DFT code's HSE06 its barrier for holes from Si into amorphous SiO₂, as a mean over its interfaces, is 0.61 eV (14%) under the median of 4 laboratories' measurements. In our DFT code's HSE06 its barrier for holes from amorphous HfO₂ into amorphous SiO₂, as a mean over its interfaces, is 0.54 eV (53%) under the median of 2 laboratories' measurements.", "HSE06": 102.87, "r²SCAN": 103.11, "PBEsol": 103.04}, {"member": "48% (amorphous SiO₂, in a stack of Hf₀.₅Zr₀.₅O₂/SiO₂ on Si(001))", "note": "In our DFT code's HSE06 its barrier for holes from Si into amorphous SiO₂, as a mean over its interfaces, is 0.60 eV (13%) under the median of 4 laboratories' measurements.", "HSE06": 102.85, "r²SCAN": 103.09, "PBEsol": 103.02}, {"member": "100% (amorphous SiO₂, in a stack of ZrO₂/SiO₂ on Si(001))", "note": "In our DFT code's HSE06 its barrier for holes from Si into amorphous SiO₂, as a mean over its interfaces, is 0.61 eV (14%) under the median of 4 laboratories' measurements.", "HSE06": 102.83, "r²SCAN": 103.08, "PBEsol": 103.0}], "agreement": {"margin": 0.1, "all methods": {"on_each_member's_sign": {"agree": 3, "disagree": 0}, "on_each_pair's_order": {"agree": 0, "disagree": 0, "too_close_to_tell": 3}}, "r²SCAN against HSE06": {"on_each_member's_sign": {"agree": 3, "disagree": 0}, "on_each_pair's_order": {"agree": 0, "disagree": 0, "too_close_to_tell": 3}, "mean_difference": 0.243, "mean_absolute_difference_as_percent_of_the_mean_size": 0.2, "mean_absolute_difference_in_changes_between_members_as_percent_of_their_mean_size": null}, "PBEsol against HSE06": {"on_each_member's_sign": {"agree": 3, "disagree": 0}, "on_each_pair's_order": {"agree": 0, "disagree": 0, "too_close_to_tell": 3}, "mean_difference": 0.17, "mean_absolute_difference_as_percent_of_the_mean_size": 0.2, "mean_absolute_difference_in_changes_between_members_as_percent_of_their_mean_size": null}}}, {"quantity": "the mean Si 2p binding energy from the valence edge of the first layer, in eV, in layer 4", "methods_and_checks": ["XPS binding energies by ΔSCF in VASP 6.6.1, with plane waves to 420 eV and PAW potentials, in the screened hybrid HSE06, the meta-GGA r²SCAN and the GGA PBEsol, each self-consistent. A binding energy is the total energy with one core electron taken from one atom, less the ground state's, with the atoms held. The valence electrons relax about the hole. The hole is spherical and has no spin, and the other core electrons are frozen, so there are no multiplets, spin–orbit splittings, satellites or widths. The structures were relaxed beforehand in our DFT code's HSE06. The runs have the one k-point (¼, ¼, ¼). The electron leaves the cell, and the hole's periodic images are removed by this study's own solution of Komsa and Pasquarello's model, with the layers' calculated optical permittivities. That leaves a lone hole at its nearest interface, with the thick layer on each side going on for ever, and with any layer of under 8.5 Å between them as it is. No layer has free carriers. Each binding energy is calculated as a difference from the same line in a gas, and put on an absolute scale by the measured Si 2p at 107.3 eV in SiH₄ (as given in Ozaki, arXiv:1607.05544, 2016). A shift uses no measured value. The valence edge of Si is its bulk's, at the layer's middle in the clean stack, in each functional's own bands, and a crystal's includes spin–orbit coupling. Its distance from this cell's last filled level is our DFT code's, with r²SCAN's for PBEsol. A measurement from the Fermi level is higher by that level's height over the edge. Against measurements, this study's HSE06 values (r²SCAN's at metals) were off on average by 0.32 eV (28.4%) in 55 shifts of atoms at interfaces or defects (with the right sign in 50 of the 51 of 0.3 eV or more), 0.33 eV (12.1%) in 16 shifts between layers (with the right sign in 16 of the 16 of 0.3 eV or more) and 0.42 eV (42% of a typical shift of 1 eV) in 38 lines counted from another element's or from a metal's Fermi level. Our marks are 25% with nine right signs in ten for each of the first two groups, and 0.5 eV for the third. By those, the first misses. Without GeO₂'s values, whose miss led us to change Ge's PAW file, the first group was 0.29 eV (26.6%) off, and the first misses. 49 more measured values have no calculated one. A measured peak's assignment to a bonding is itself often inferred, and some were measured on another shell, as Ga's and Ge's 3d. Of the shifts in the first two groups, Si's 36 were 0.20 eV (10.8%) off. As a test of the frozen core, HSE06's shifts between gas molecules were set against all-electron ΔSCF in PySCF: Si 2p was, on average over 5 shifts, 0.26 eV (12%) too large. Each value is a layer's mean, in one small model, and atoms of one bonding differ by a few tenths of an eV in a glass. The core is frozen but for the hole."], "members": [{"member": "0% (amorphous SiO₂, in a stack of HfO₂/SiO₂ on Si(001))", "note": "In our DFT code's HSE06 its barrier for holes from Si into amorphous SiO₂, as a mean over its interfaces, is 0.61 eV (14%) under the median of 4 laboratories' measurements. In our DFT code's HSE06 its barrier for holes from amorphous HfO₂ into amorphous SiO₂, as a mean over its interfaces, is 0.54 eV (53%) under the median of 2 laboratories' measurements.", "HSE06": 103.06, "r²SCAN": 103.29, "PBEsol": 103.2}, {"member": "48% (amorphous SiO₂, in a stack of Hf₀.₅Zr₀.₅O₂/SiO₂ on Si(001))", "note": "In our DFT code's HSE06 its barrier for holes from Si into amorphous SiO₂, as a mean over its interfaces, is 0.60 eV (13%) under the median of 4 laboratories' measurements.", "HSE06": 103.05, "r²SCAN": 103.29, "PBEsol": 103.19}, {"member": "100% (amorphous SiO₂, in a stack of ZrO₂/SiO₂ on Si(001))", "note": "In our DFT code's HSE06 its barrier for holes from Si into amorphous SiO₂, as a mean over its interfaces, is 0.61 eV (14%) under the median of 4 laboratories' measurements.", "HSE06": 103.03, "r²SCAN": 103.27, "PBEsol": 103.17}], "agreement": {"margin": 0.1, "all methods": {"on_each_member's_sign": {"agree": 3, "disagree": 0}, "on_each_pair's_order": {"agree": 0, "disagree": 0, "too_close_to_tell": 3}}, "r²SCAN against HSE06": {"on_each_member's_sign": {"agree": 3, "disagree": 0}, "on_each_pair's_order": {"agree": 0, "disagree": 0, "too_close_to_tell": 3}, "mean_difference": 0.237, "mean_absolute_difference_as_percent_of_the_mean_size": 0.2, "mean_absolute_difference_in_changes_between_members_as_percent_of_their_mean_size": null}, "PBEsol against HSE06": {"on_each_member's_sign": {"agree": 3, "disagree": 0}, "on_each_pair's_order": {"agree": 0, "disagree": 0, "too_close_to_tell": 3}, "mean_difference": 0.14, "mean_absolute_difference_as_percent_of_the_mean_size": 0.1, "mean_absolute_difference_in_changes_between_members_as_percent_of_their_mean_size": null}}}, {"quantity": "the mean Zr 3d binding energy from the valence edge of the first layer, less that of gaseous ZrF₄ from the vacuum, in eV, in layer 3", "methods_and_checks": ["XPS binding energies by ΔSCF in VASP 6.6.1, with plane waves to 420 eV and PAW potentials, in the screened hybrid HSE06, the meta-GGA r²SCAN and the GGA PBEsol, each self-consistent. A binding energy is the total energy with one core electron taken from one atom, less the ground state's, with the atoms held. The valence electrons relax about the hole. The hole is spherical and has no spin, and the other core electrons are frozen, so there are no multiplets, spin–orbit splittings, satellites or widths. The structures were relaxed beforehand in our DFT code's HSE06. The runs have the one k-point (¼, ¼, ¼). The electron leaves the cell, and the hole's periodic images are removed by this study's own solution of Komsa and Pasquarello's model, with the layers' calculated optical permittivities. That leaves a lone hole at its nearest interface, with the thick layer on each side going on for ever, and with any layer of under 8.5 Å between them as it is. No layer has free carriers. Each binding energy is calculated as a difference from the same line in a gas. A shift uses no measured value. The valence edge of Si is its bulk's, at the layer's middle in the clean stack, in each functional's own bands, and a crystal's includes spin–orbit coupling. Its distance from this cell's last filled level is our DFT code's, with r²SCAN's for PBEsol. A measurement from the Fermi level is higher by that level's height over the edge. Against measurements, this study's HSE06 values (r²SCAN's at metals) were off on average by 0.32 eV (28.4%) in 55 shifts of atoms at interfaces or defects (with the right sign in 50 of the 51 of 0.3 eV or more), 0.33 eV (12.1%) in 16 shifts between layers (with the right sign in 16 of the 16 of 0.3 eV or more) and 0.42 eV (42% of a typical shift of 1 eV) in 38 lines counted from another element's or from a metal's Fermi level. Our marks are 25% with nine right signs in ten for each of the first two groups, and 0.5 eV for the third. By those, the first misses. Without GeO₂'s values, whose miss led us to change Ge's PAW file, the first group was 0.29 eV (26.6%) off, and the first misses. 49 more measured values have no calculated one. A measured peak's assignment to a bonding is itself often inferred, and some were measured on another shell, as Ga's and Ge's 3d. As a test of the frozen core, HSE06's shifts between gas molecules were set against all-electron ΔSCF in PySCF: Zr 3d was, in one shift, 0.09 eV (4%) too large. Each value is a layer's mean, in one small model, and atoms of one bonding differ by a few tenths of an eV in a glass. The core is frozen but for the hole."], "members": [{"member": "48% (amorphous Hf₀.₅Zr₀.₅O₂, in a stack of Hf₀.₅Zr₀.₅O₂/SiO₂ on Si(001))", "note": "In our DFT code's HSE06 its barrier for holes from Si into amorphous SiO₂, as a mean over its interfaces, is 0.60 eV (13%) under the median of 4 laboratories' measurements.", "HSE06": -8.63, "r²SCAN": -8.32, "PBEsol": -8.22}, {"member": "100% (amorphous ZrO₂, in a stack of ZrO₂/SiO₂ on Si(001))", "note": "In our DFT code's HSE06 its barrier for holes from Si into amorphous SiO₂, as a mean over its interfaces, is 0.61 eV (14%) under the median of 4 laboratories' measurements.", "HSE06": -8.75, "r²SCAN": -8.44, "PBEsol": -8.33}], "agreement": {"margin": 0.1, "all methods": {"on_each_member's_sign": {"agree": 2, "disagree": 0}, "on_each_pair's_order": {"agree": 1, "disagree": 0}}, "r²SCAN against HSE06": {"on_each_member's_sign": {"agree": 2, "disagree": 0}, "on_each_pair's_order": {"agree": 1, "disagree": 0}, "mean_difference": 0.31, "mean_absolute_difference_as_percent_of_the_mean_size": 3.6, "mean_absolute_difference_in_changes_between_members_as_percent_of_their_mean_size": 0.0}, "PBEsol against HSE06": {"on_each_member's_sign": {"agree": 2, "disagree": 0}, "on_each_pair's_order": {"agree": 1, "disagree": 0}, "mean_difference": 0.415, "mean_absolute_difference_as_percent_of_the_mean_size": 4.8, "mean_absolute_difference_in_changes_between_members_as_percent_of_their_mean_size": 8.3}}}]}